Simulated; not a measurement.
{"formula": "Ba2Ca2Sb2S", "space_group": "I4/mmm", "property": "Mössbauer parameters", "of": {"nucleus": "121Sb"}, "method": {"name": "r²SCAN+rVV10", "program": "dft", "known_error": "In our tests its isomer shifts missed 16 measured ones by 0.5 mm/s on average, and its quadrupole couplings missed 83 measured ones of various elements, three of them Sb's, by 10% in the median."}, "notes": ["The parameters are for atoms at rest. Velocities are for the γ ray of 37.13 keV. The coupling is eQVzz, for the ground level's tabulated quadrupole moment Q of −543 mb (Stone, IAEA, INDC(NDS)-0833, 2021).", "The isomer shift is against InSb, from the density at the nucleus by a straight line that is fitted to the measured shifts of 16 sites. In our tests that line put InSb itself at +0.47 mm/s, and not at zero. How well it ranks similar crystals hasn't been tested.", "Spin–orbit coupling is left out, which can move the gradients at and beside Sb. In our tests it moved some heavy elements' by next to nothing, and Bi's in Bi₂Se₃ by over half.", "The remaining notes are on the crystal's structure and ground state.", "Without spin–orbit coupling, a narrow gap in r²SCAN+rVV10 of a compound of Sb, Te, Hg or Tl can be too wide as well as too narrow.", "With spin–orbit coupling a gap in r²SCAN+rVV10 is usually too narrow, so it needn't be nearer the real one than the gap without."], "structure": {"cell": {"a": 5.221, "c": 17.949}, "sites": [["Ba", "4e", 0, 0, 0.1742], ["Ca", "4c", 0, 0.5, 0], ["Sb", "4e", 0, 0, 0.3738], ["S", "2a", 0, 0, 0]], "relaxed_in": "r²SCAN+rVV10", "starting_structure": "a calculated one from the Alexandria database"}, "values": {"sites": {"Sb": {"isomer_shift_mm_per_s": 1.3, "quadrupole_coupling_mm_per_s": 1.84, "Vzz_1e21_V_per_m2": -4.21, "asymmetry": 0, "Vzz_axis": "along c (towards a neighbouring Ba)"}}}, "ground_state": {"method": "r²SCAN+rVV10", "program": "dft", "energy_above_hull_meV_per_atom": 0, "magnetic_order": "none"}, "notes_on_the_results": {"notes": ["By Löwdin's projections, Sb's valence shell holds 1.59 s and 4.16 p electrons, of which the p orbital along the axis of Vzz holds 1.41 electrons, and the two across it 1.37 each on average. These counts move charge from anions to cations, so they compare only between sites with like neighbours, and to about 0.03 electron. In our tests an imbalance of under 0.2 electron followed the gradient poorly. In a few test crystals an s electron was worth about −19 mm/s of shift, and a p electron +1."]}, "run_times": {"this_property": ["r²SCAN+rVV10 single point with electric field gradients (7 atoms, 147 k-points): 13 s on 4 vCPUs (AMD EPYC).", "r²SCAN+rVV10 single point (7 atoms, 147 k-points): 15 s on 4 vCPUs (AMD EPYC).", "Together these used 1.9 vCPU-minutes."]}}